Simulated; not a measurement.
{"property": "local vibrational modes of a defect", "host": "germanium", "formula": "Ge", "defect": "an interstitial F paired with an interstitial H", "symbol": "F_i–H_i", "charge": "0", "space_group_of_the_host": "Fd-3m", "series": ["Local modes of an interstitial H paired with another defect, in germanium", "Local modes of F_i–H_i in germanium, by charge", "Local modes of F_i–H_i(0) across hosts"], "method": "Every value is calculated by DFT, and not measured, in the plane-wave PAW program VASP 6.6.1, and is in the meta-GGA r²SCAN unless it's under another method's name. The cell has 64 sites, on the measured lattice (at 298 K, doi:10.1107/S0021889875010965), with a shifted 2×2×2 k-mesh, a cutoff of 500 eV and the PAW files F_GW_new, Ge_d and H_GW. Each run began with a rough one in PBEsol. The form and spin that it starts from were the lowest at this charge in HSE06, in a search of many sites, shapes and spins in our DFT code, on an earlier build, in which this charge is stable for some Fermi levels. That leaves out states whose carrier spreads into the host's bands. Such a search misses a lower form in about 4% of cases. r²SCAN relaxed that start, and moved each light atom (H#1 and F#2) by ±0.02 Å along three axes. The other force constants began as the perfect supercell's in r²SCAN, with guessed springs for new bonds. Those that a local mode needs were then calculated, by further moves along it, until at least 95% of it lay along calculated moves. That analysis is by our own code. To compare methods, r²SCAN, the screened hybrid HSE06 and the GGAs PBEsol and RPBE were each set to relax the defect in a cell of 64 sites with one k-point, and to move it there along the highest of those modes, up to three (only the highest of a degenerate set), allowing for a small change in their shape. All keep that one lattice. Each method's own would change its values. A stretch's anharmonic levels solve Schrödinger's equation on r²SCAN's curve along that mode alone. That leaves out its coupling to bends, rotation and the neighbours' own motion, which matters most for H between two atoms or in a strong hydrogen bond. There is no dispersion term, spin–orbit coupling, temperature or zero-point expansion of the lattice.", "lab_check": "For modes of H, r²SCAN passed a check against 43 measured lines, mostly stretches, in Si, Ge, III–V and II–VI compounds and oxides. Taking the anharmonic fundamental where one is given, it was 3.3% off on average and 12% at worst, and its changes between defects in one host were 15% off, with the right sign in all 61 that were over 3%. Ten of those stretches have only a harmonic value, which was 5% too high on average. With the same anharmonic shifts, HSE06 was about 4% off (mostly too high), PBEsol 6% (mostly too low) and RPBE 3%. For modes of heavier atoms, r²SCAN passed a check against 45 measured lines in semiconductors, with none in an oxide. It found no mode for one. Its harmonic values of the rest were 2.0% off on average and 9% at worst, and its changes between defects in one host were 8% off, with the right sign in 269 of the 270 that were over 3%. HSE06 was about 2% off, and PBEsol and RPBE 3 to 4% too low. Over both H and heavier atoms, 45 isotope shifts were 4.6% off. Most of the measured lines were read in abstracts, reviews and tables, and no mode in a gap of the host's bands was among them.", "known_error": "No larger cell was tried in this host. In silicon, a cell of this size with this k-mesh mostly gave wavenumbers up to 3% lower than one of 216 sites, and another structure for H beside Pt or Ag. Harder PAW files at 950 eV changed 115 defects' modes by 0.5% on average and 7% at most. Moving every atom changed three defects' by at most 0.2%. A mode near a band's edge can count as local in one cell and not in another, and one can be missed if it's weakly localised, above all in a gap, or if it lies mostly on a displaced neighbour. Under 1,000 cm⁻¹ HSE06's values, which come from its forces, are now and then rough. ", "definitions": "A local mode here lies outside the perfect crystal's phonon bands (over 1% above their top, or in a gap and 2.5% clear of them), and has at least 30% of its kinetic energy on the light atoms and their neighbours. The defect's other atoms may have modes of their own, which are given apart, and only where they were calculated and lie over 2% above the bands. The point group is that of the atoms within about 3 Å of the defect, to 0.05 Å. Modes that it makes degenerate are given as one, at their mean, since the cell's shape and its k-points can split them, and can lower the point group too. Wavenumbers are harmonic unless they're called anharmonic, and are for each element's commonest isotope. Whether a mode shows in infrared absorption or Raman scattering isn't calculated. A light atom's force constants and own wavenumbers are with every other atom held, along its three principal axes, and aren't lines of a spectrum. Its quartiles are those of the wavenumbers among which its kinetic energy along that axis is shared once all atoms move. Inside the host's bands these are rough, since they rest mostly on the perfect crystal's force constants, and are no sharp lines. A small v is a vacancy.", "notes": ["In the search r²SCAN preferred a somewhat different structure, so in r²SCAN this one may be metastable."], "structure_in_r²SCAN": {"shape": "One H lies between the sites, with 2 Ge at 1.56 to 1.80 Å. One F lies between the sites, with 1 Ge at 1.89 Å. Those two atoms are 3.70 Å apart. Of the host's other atoms, these have drawn apart: Ge–Ge from 2.45 to 3.36 Å.", "point_group": "C3v", "atoms_Å": {"H#1": "0.000 0.000 0.000", "F#2": "-2.133 2.137 2.134", "Ge#3": "0.901 -0.898 -0.901", "Ge#4": "-1.040 1.044 1.041"}, "largest_force_left_eV/Å": 0.007}, "electrons_in_r²SCAN": {"net_spin_μB": 0, "least_gap_within_one_spin_at_the_k_point_eV": 0.91, "energies_of_other_net_spins_above_it_unrelaxed_with_64_sites_and_one_k_point_eV": {"2 μB": 0.88}}, "top_of_the_host's_phonon_bands_in_r²SCAN": "297 cm⁻¹, from the force constants of a perfect cell of 216 sites.", "local_modes": [{"r²SCAN_wavenumber_cm⁻¹": 2060, "degeneracy": 1, "lies": "594% above the host's phonon bands", "motion": "It mainly stretches Ge#3–H#1.", "shares_of_its_kinetic_energy": {"H#1": 0.99}, "moves_for_a_longest_of_1": {"H#1": "-0.58 0.58 0.58"}, "changes_of_bonds_with_those_moves": {"H#1–Ge#3": 1.01, "H#1–Ge#4": -1.0}, "direction_of_H#1's_move": "0° from a ⟨111⟩ direction", "isotopes_in_r²SCAN": [{"change": "D in place of H at H#1", "wavenumber_cm⁻¹": 1463, "shift_cm⁻¹": -597.2, "ratio_of_H's_to_D's": 1.408}], "anharmonic_in_r²SCAN": {"fundamental_cm⁻¹": "not given, as the stretch pulls on the neighbours too hard for one coordinate to describe it, which makes its harmonic value rough too", "change_in_Ge#3–H#1_in_Å_and_energy_in_eV": ["-0.326 1.290", "-0.163 0.253", "0.000 0.000", "0.163 0.182", "0.326 0.706", "0.489 1.726"]}, "by_method_with_64_sites_and_one_k_point_cm⁻¹": {"r²SCAN": 2063, "HSE06": 2089, "PBEsol": 1991, "RPBE": 2027}, "methods'_range_as_%_of_their_mean": 4.8}, {"r²SCAN_wavenumber_cm⁻¹": 442, "degeneracy": 1, "lies": "49% above the host's phonon bands", "motion": "It mainly stretches Ge#4–F#2.", "shares_of_its_kinetic_energy": {"F#2": 0.86, "Ge#4": 0.13}, "moves_for_a_longest_of_1": {"H#1": "-0.06 0.05 0.05", "F#2": "-0.58 0.58 0.58", "Ge#4": "0.11 -0.11 -0.11"}, "changes_of_bonds_with_those_moves": {"H#1–Ge#4": -0.29, "F#2–Ge#4": 1.2}, "direction_of_F#2's_move": "0° from a ⟨111⟩ direction", "by_method_with_64_sites_and_one_k_point_cm⁻¹": {"r²SCAN": 439, "HSE06": 448, "PBEsol": 406, "RPBE": 391}, "methods'_range_as_%_of_their_mean": 13.6}, {"r²SCAN_wavenumber_cm⁻¹": 394, "degeneracy": 2, "split_in_this_cell_into_cm⁻¹": [396, 391], "lies": "33% above the host's phonon bands", "motion": "H#1 moves across its bonds to Ge#3 and Ge#4: a bend, or wag.", "shares_of_its_kinetic_energy": {"H#1": 0.91}, "isotopes_in_r²SCAN": [{"change": "D in place of H at H#1", "no_value": "It then mixes with other modes, or no longer counts as local."}], "by_method_with_64_sites_and_one_k_point_cm⁻¹": {"r²SCAN": 395, "HSE06": 391, "PBEsol": 351, "RPBE": 347}, "methods'_range_as_%_of_their_mean": 12.9}], "light_atoms_in_r²SCAN": [{"atom": "H#1", "neighbours_Å": {"Ge#3": 1.559, "Ge#4": 1.805}, "angle_between_them_°": 180, "principal_axes": [{"axis": "-0.58 0.58 0.58", "force_constant_eV/Å²": 15.6, "own_wavenumber_cm⁻¹": 2052, "quartiles_cm⁻¹": [2060, 2060, 2060]}, {"axis": "0.61 -0.17 0.78", "force_constant_eV/Å²": 0.55, "own_wavenumber_cm⁻¹": 385, "quartiles_cm⁻¹": [400, 400, 400]}, {"axis": "-0.54 -0.80 0.25", "force_constant_eV/Å²": 0.53, "own_wavenumber_cm⁻¹": 379, "quartiles_cm⁻¹": [390, 390, 390]}], "harmonic_zero_point_energy_saved_by_D_meV": 51}, {"atom": "F#2", "neighbours_Å": {"Ge#4": 1.893}, "principal_axes": [{"axis": "-0.58 0.58 0.58", "force_constant_eV/Å²": 12.2, "own_wavenumber_cm⁻¹": 417, "quartiles_cm⁻¹": [440, 440, 440]}, {"axis": "0.65 0.75 -0.10", "force_constant_eV/Å²": 4.04, "own_wavenumber_cm⁻¹": 240, "quartiles_cm⁻¹": [230, 250, 250]}, {"axis": "0.49 -0.32 0.81", "force_constant_eV/Å²": 4.01, "own_wavenumber_cm⁻¹": 239, "quartiles_cm⁻¹": [230, 250, 250]}]}], "bonds_by_method_with_64_sites_and_one_k_point_Å": {"H#1–Ge#3": {"r²SCAN": 1.557, "HSE06": 1.55, "PBEsol": 1.572, "RPBE": 1.568}, "F#2–Ge#4": {"r²SCAN": 1.894, "HSE06": 1.882, "PBEsol": 1.919, "RPBE": 1.946}}, "host_crystal": {"primitive_cell_Å": ["0.0000 2.8289 -2.8289", "-2.8285 -2.8288 0.0000", "0.0000 2.8289 2.8289"], "supercell_matrices": {"64 sites": [[2, 4, 2], [2, 0, 2], [2, 0, -2]]}}, "run_times": ["r²SCAN relaxation, force constants and local modes, in VASP, in the small cell, on a 2×2×2 k-mesh (66 atoms): 10,618 s on 32 vCPUs (AMD EPYC).", "r²SCAN relaxation and displacements, in VASP, in the small cell (66 atoms): 2,100 s on 16 vCPUs (AMD EPYC).", "HSE06 relaxation and displacements, in VASP, in the small cell (66 atoms): 5,215 s on 32 vCPUs (AMD EPYC).", "PBEsol relaxation and displacements, in VASP, in the small cell (66 atoms): 1,158 s on 16 vCPUs (AMD EPYC).", "RPBE relaxation and displacements, in VASP, in the small cell (66 atoms): 1,038 s on 16 vCPUs (AMD EPYC).", "r²SCAN single point at another spin, in VASP, in the small cell (66 atoms): 181 s on 32 vCPUs (AMD EPYC)."]}